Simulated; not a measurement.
{"formula": "PdAu3", "space_group": "Pmmn", "property": "Bader charges", "method": {"name": "r²SCAN, with Bader's analysis of the density", "program": "our DFT code", "known_error": "In our tests on over 100 crystals, our DFT code's and VASP's mean charges of an element differed by 0.01 e in the median, and by about 0.3 e at most, in perchlorates, where our DFT code's match a calculation with all the electrons."}, "notes": ["A Bader charge is not an oxidation state: in a salt it's usually smaller, and in an alloy it also counts how the atoms share the space.", "Our own script averages the atoms' charges, and gives any maximum of the density on a bond between two like atoms of a non-metal or metalloid to those atoms.", "Electrons between the atoms, as in an electride, count as an atom's unless the density has a maximum there.", "The values leave out spin–orbit coupling."], "values": {"mean_charges_e": {"Pd": 0.1, "Au": -0.03}, "mean_basin_volumes_Å3": {"Pd": 15.3, "Au": 17.4}}, "structure": {"origin_choice": 2, "cell": {"a": 4.781, "b": 5.727, "c": 4.926}, "sites": [["Pd", "2a", 0.25, 0.25, 0.1693], ["Au", "2b", 0.25, 0.75, 0.1648], ["Au", "4e", 0.25, 0.5003, 0.6696]], "relaxed_in": "r²SCAN", "starting_structure": "a calculated one from the Open Quantum Materials Database"}, "ground_state": {"method": "r²SCAN", "program": "our DFT code", "energy_above_hull_meV_per_atom": 13, "magnetic_order": "none"}, "notes_on_the_results": {"notes": ["The remaining notes are on the crystal's structure and ground state.", "The crystal lies 13 meV per atom above another structure of this formula, one built by analogy with a form of PdCu₃, in space group P4/mmm."]}, "run_times": {"this_property": ["Our DFT code, r²SCAN single point with Bader charges (8 atoms, 672 k-points): 77 s on 4 vCPUs (Intel Xeon)."]}}